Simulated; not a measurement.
{"formula": "RbBa2(N3)5", "space_group": "P2/c", "property": "effective masses", "method": {"name": "r²SCAN without spin–orbit coupling or phonons, as the bare bands' conductivity masses, averaged over each edge's carriers at 300 K", "program": "The DFT code and BoltzTraP2 26.3.1", "known_error": "We have no test on bands as narrow as its holes', whose masses depend strongly on the functional, and whose real carriers often hop as small polarons, while in our tests the electrons' masses of 12 semiconductors were 8% off HSE06's."}, "notes": ["A carrier's mass is the harmonic mean over directions.", "The distance to the next band is the least at one k-point, among the states within 0.1 eV of the edge.", "A density-of-states mass gives the effective density of states at 300 K, and can lie under the conductivity mass where a band isn't parabolic.", "Coordinates of k are in the reciprocal axes of the conventional cell.", "The remaining notes are on the crystal's structure and ground state.", "r²SCAN makes azides too stable beside N₂. So an azide can seem stable though the real one would release energy by giving off N₂.", "The gap in r²SCAN is typically 20 to 30% too narrow, by our tests."], "structure": {"cell": {"a": 8.705, "b": 5.642, "c": 14.606, "beta": 126.47}, "sites": [["Rb", "2e", 0, 0.0785, 0.25], ["Ba", "4g", 0.3126, 0.4974, 0.0502], ["N", "2a", 0, 0, 0], ["N", "2d", 0.5, 0, 0], ["N", "2f", 0.5, 0.0046, 0.25], ["N", "2f", 0.5, 0.2122, 0.25], ["N", "2f", 0.5, 0.7968, 0.25], ["N", "4g", 0.0889, 0.4937, 0.1365], ["N", "4g", 0.1336, 0.0037, 0.9985], ["N", "4g", 0.1626, 0.4398, 0.7305], ["N", "4g", 0.2353, 0.3751, 0.8239], ["N", "4g", 0.4277, 0.1733, 0.4468]], "relaxed_in": "r²SCAN", "starting_structure": "a measured one from the Crystallography Open Database"}, "values": {"electron_mass_mₑ": 1.8, "electron_masses_by_direction_mₑ": {"at 4° from [10−1]": 1.1, "along b": 2.0, "at 24° from the normal to the bc plane": 4.0}, "electron_density_of_states_mass_mₑ": 2.0, "effective_density_of_conduction_states_at_300_K_per_cm3": 7.2e+19, "conduction_bottom_at": "zone-boundary point k = (0, 0.5, 0)", "distance_to_the_next_conduction_band_eV": 0.05, "hole_mass_mₑ": 7.6, "hole_masses_by_direction_mₑ": {"along b": 4.2, "at 6° from the normal to the ab plane": 9.9, "at 6° from a": 19}, "hole_density_of_states_mass_mₑ": 6.3, "effective_density_of_valence_states_at_300_K_per_cm3": 4e+20, "valence_top_at": "Γ", "distance_to_the_next_valence_band_eV": 0.0}, "ground_state": {"method": "r²SCAN", "program": "dft", "energy_above_hull_meV_per_atom": 49, "magnetic_order": "none"}, "run_times": {"this_property": ["r²SCAN single point with band energies, 6 runs (36 atoms, 18 k-points): from 16 s (bands at 33 k-points) to 85 s (bands at 320 k-points) on 16 vCPUs (AMD EPYC), summing to 5.5 min.", "BoltzTraP2, band interpolation and Boltzmann transport (36 atoms, 15 bands, 552 irreducible k-points): 17 s on 4 vCPUs (AMD EPYC).", "Together these used 89 vCPU-minutes."]}}